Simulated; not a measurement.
{"series": "Hyperfine couplings: added H atoms in amorphous Ga₂O₃", "what_changes": "the site", "about": "These values are gathered from the members' own records, and the series may have further members that aren't given here. A pair of members is compared in the methods that have both. The methods disagree on it if two put it in opposite orders, each by more than any stated margin, and it's otherwise too close to tell if one is within that margin. Signs are counted likewise. A percentage is null where the mean size is within the margin. Agreement between methods doesn't show that they're right.", "quantities": [{"quantity": "the standard deviation of the whole ESR pattern at charge 0 (with a neutral H atom or a hole on O), in mT", "methods_and_checks": ["Plane-wave PAW DFT in VASP 6.6.1, with the potentials In_d, Ga_d_GW, Zn, O and H, at 450 eV, in a periodic amorphous cell of about 72 metal atoms, made self-consistent at the one k-point (¼, ¼, ¼). Each run begins with a rough one in PBEsol, which in a charged cell gives a BRMIX warning, as it starts from neutral atoms. Every run is a single point at a structure that r²SCAN relaxed in our DFT code, in a cell that a learned potential had quenched. A defect's structure is a minimum from a search about one site. It needn't be the lowest there, nor its charge the stable one. The cell has one defect for about 100 O, and a uniform background cancels any charge. Its O are matched to the perfect film's by the least movement, which also names any vacant site, and a distance from the defect is from the nearest of that site and its H. r²SCAN and LAK are meta-GGAs, and HSE06 is a screened hybrid. A hyperfine coupling, as ESR or ENDOR sees it, is between the cell's one unpaired electron and a nucleus, with the atoms at rest, scalar relativity and no spin–orbit coupling. It has an isotropic (Fermi contact) part and a dipolar one, and its principal values include both. The core's polarisation is included for O, and left out for the metals. The nuclear g-factors are 5.586 for ¹H, −0.758 for ¹⁷O, 1.231 for ¹¹⁵In, 1.344 for ⁶⁹Ga and 0.350 for ⁶⁷Zn, from PySCF's table. An atom's spin is that within its own sphere, so the atoms' spins add up to less than one, and H's small sphere holds only about 37% of a neutral H atom's. The spread is the share of the atoms over which the spin lies, by the participation ratio of their spins' sizes. The pattern's standard deviation is that in field of all the ESR lines together, resolved splittings included, from the couplings of all the cell's In, Ga and H, taken as those isotopes, over all directions, at a g of 2 and in a much greater field. It isn't one line's width, and where one nucleus gives most of it, ESR may see separate lines. In, Ga and Zn count as bonded to O within 2.65, 2.35 and 2.5 Å, and to H within 2.45, 2.2 and 2.25, and H to O within 1.3. Such a form is almost never the stable one, and many sites have none. Of about 2,100, 99% lay over the mean of the two neighbouring charges in HSE06, and a neutral H atom by 1.7 to 3.2 eV. In eight small radicals in r²SCAN, each element's largest principal values were on average within 3% of those of PySCF with all electrons. In another, whose spin lies in a p orbital of O, r²SCAN's isotropic part there was 50% too large, and HSE06's 4%. At a Zn with spin in its d shell, the core's term that is left out can exceed the isotropic coupling. In six defects' cells in r²SCAN, four k-points moved the largest isotropic coupling by at most 3%, though in three the gap closed, so a larger cell, which wasn't tried, might not hold the electron so. LAK's and HSE06's values are at r²SCAN's structure, and would differ at their own. No second code has repeated a film. Against the largest principal values at ten nuclei, of interstitial Zn in ZnSe, H in CaF₂, muonium in MgO and the radicals ZnH, GaO and InO, HSE06's median miss was 5%, with eight within 30%, which passes our bars of 15% and three quarters. r²SCAN's was 5%, and LAK's 6%. But the only Ga and In among them, in GaO and InO, were 46 and 68% too small in HSE06, 30 and 44% in r²SCAN, and 10 and 12% in LAK. We found no measured coupling of a vacancy, or in a film."], "members": [{"member": "cell 2, site 103", "note": "Its form relaxes to another structure in HSE06, and ionises."}, {"member": "cell 2, site 114", "r²SCAN": 19.0, "LAK": 19.5}, {"member": "cell 2, site 148"}, {"member": "cell 3, site 144"}, {"member": "cell 3, site 165"}, {"member": "cell 5, site 165"}, {"member": "cell 8, site 129", "note": "Its form relaxes to another structure in HSE06."}]}, {"quantity": "⁶⁹Ga's isotropic coupling at the metal with the most spin at charge 0 (with a neutral H atom or a hole on O), in MHz", "methods_and_checks": ["Plane-wave PAW DFT in VASP 6.6.1, with the potentials In_d, Ga_d_GW, Zn, O and H, at 450 eV, in a periodic amorphous cell of about 72 metal atoms, made self-consistent at the one k-point (¼, ¼, ¼). Each run begins with a rough one in PBEsol, which in a charged cell gives a BRMIX warning, as it starts from neutral atoms. Every run is a single point at a structure that r²SCAN relaxed in our DFT code, in a cell that a learned potential had quenched. A defect's structure is a minimum from a search about one site. It needn't be the lowest there, nor its charge the stable one. The cell has one defect for about 100 O, and a uniform background cancels any charge. Its O are matched to the perfect film's by the least movement, which also names any vacant site, and a distance from the defect is from the nearest of that site and its H. r²SCAN and LAK are meta-GGAs, and HSE06 is a screened hybrid. A hyperfine coupling, as ESR or ENDOR sees it, is between the cell's one unpaired electron and a nucleus, with the atoms at rest, scalar relativity and no spin–orbit coupling. It has an isotropic (Fermi contact) part and a dipolar one, and its principal values include both. The core's polarisation is included for O, and left out for the metals. The nuclear g-factors are 5.586 for ¹H, −0.758 for ¹⁷O, 1.231 for ¹¹⁵In, 1.344 for ⁶⁹Ga and 0.350 for ⁶⁷Zn, from PySCF's table. An atom's spin is that within its own sphere, so the atoms' spins add up to less than one, and H's small sphere holds only about 37% of a neutral H atom's. The spread is the share of the atoms over which the spin lies, by the participation ratio of their spins' sizes. The pattern's standard deviation is that in field of all the ESR lines together, resolved splittings included, from the couplings of all the cell's In, Ga and H, taken as those isotopes, over all directions, at a g of 2 and in a much greater field. It isn't one line's width, and where one nucleus gives most of it, ESR may see separate lines. In, Ga and Zn count as bonded to O within 2.65, 2.35 and 2.5 Å, and to H within 2.45, 2.2 and 2.25, and H to O within 1.3. Such a form is almost never the stable one, and many sites have none. Of about 2,100, 99% lay over the mean of the two neighbouring charges in HSE06, and a neutral H atom by 1.7 to 3.2 eV. In eight small radicals in r²SCAN, each element's largest principal values were on average within 3% of those of PySCF with all electrons. In another, whose spin lies in a p orbital of O, r²SCAN's isotropic part there was 50% too large, and HSE06's 4%. At a Zn with spin in its d shell, the core's term that is left out can exceed the isotropic coupling. In six defects' cells in r²SCAN, four k-points moved the largest isotropic coupling by at most 3%, though in three the gap closed, so a larger cell, which wasn't tried, might not hold the electron so. LAK's and HSE06's values are at r²SCAN's structure, and would differ at their own. No second code has repeated a film. Against the largest principal values at ten nuclei, of interstitial Zn in ZnSe, H in CaF₂, muonium in MgO and the radicals ZnH, GaO and InO, HSE06's median miss was 5%, with eight within 30%, which passes our bars of 15% and three quarters. r²SCAN's was 5%, and LAK's 6%. But the only Ga and In among them, in GaO and InO, were 46 and 68% too small in HSE06, 30 and 44% in r²SCAN, and 10 and 12% in LAK. We found no measured coupling of a vacancy, or in a film."], "members": [{"note": "Its form relaxes to another structure in HSE06, and ionises."}, {"member": "cell 2, site 114, Ga 15 (4 O and 1 H)", "r²SCAN": -198.0, "LAK": -216.0, "HSE06": -225.0}, {"note": "Its form relaxes to another structure in HSE06.", "HSE06": -9.0}]}, {"quantity": "¹H's isotropic coupling at an H that isn't a hydroxyl's at charge 0 (with a neutral H atom or a hole on O), in MHz", "methods_and_checks": ["Plane-wave PAW DFT in VASP 6.6.1, with the potentials In_d, Ga_d_GW, Zn, O and H, at 450 eV, in a periodic amorphous cell of about 72 metal atoms, made self-consistent at the one k-point (¼, ¼, ¼). Each run begins with a rough one in PBEsol, which in a charged cell gives a BRMIX warning, as it starts from neutral atoms. Every run is a single point at a structure that r²SCAN relaxed in our DFT code, in a cell that a learned potential had quenched. A defect's structure is a minimum from a search about one site. It needn't be the lowest there, nor its charge the stable one. The cell has one defect for about 100 O, and a uniform background cancels any charge. Its O are matched to the perfect film's by the least movement, which also names any vacant site, and a distance from the defect is from the nearest of that site and its H. r²SCAN and LAK are meta-GGAs, and HSE06 is a screened hybrid. A hyperfine coupling, as ESR or ENDOR sees it, is between the cell's one unpaired electron and a nucleus, with the atoms at rest, scalar relativity and no spin–orbit coupling. It has an isotropic (Fermi contact) part and a dipolar one, and its principal values include both. The core's polarisation is included for O, and left out for the metals. The nuclear g-factors are 5.586 for ¹H, −0.758 for ¹⁷O, 1.231 for ¹¹⁵In, 1.344 for ⁶⁹Ga and 0.350 for ⁶⁷Zn, from PySCF's table. An atom's spin is that within its own sphere, so the atoms' spins add up to less than one, and H's small sphere holds only about 37% of a neutral H atom's. The spread is the share of the atoms over which the spin lies, by the participation ratio of their spins' sizes. The pattern's standard deviation is that in field of all the ESR lines together, resolved splittings included, from the couplings of all the cell's In, Ga and H, taken as those isotopes, over all directions, at a g of 2 and in a much greater field. It isn't one line's width, and where one nucleus gives most of it, ESR may see separate lines. In, Ga and Zn count as bonded to O within 2.65, 2.35 and 2.5 Å, and to H within 2.45, 2.2 and 2.25, and H to O within 1.3. Such a form is almost never the stable one, and many sites have none. Of about 2,100, 99% lay over the mean of the two neighbouring charges in HSE06, and a neutral H atom by 1.7 to 3.2 eV. In eight small radicals in r²SCAN, each element's largest principal values were on average within 3% of those of PySCF with all electrons. In another, whose spin lies in a p orbital of O, r²SCAN's isotropic part there was 50% too large, and HSE06's 4%. At a Zn with spin in its d shell, the core's term that is left out can exceed the isotropic coupling. In six defects' cells in r²SCAN, four k-points moved the largest isotropic coupling by at most 3%, though in three the gap closed, so a larger cell, which wasn't tried, might not hold the electron so. LAK's and HSE06's values are at r²SCAN's structure, and would differ at their own. No second code has repeated a film. Against the largest principal values at ten nuclei, of interstitial Zn in ZnSe, H in CaF₂, muonium in MgO and the radicals ZnH, GaO and InO, HSE06's median miss was 5%, with eight within 30%, which passes our bars of 15% and three quarters. r²SCAN's was 5%, and LAK's 6%. But the only Ga and In among them, in GaO and InO, were 46 and 68% too small in HSE06, 30 and 44% in r²SCAN, and 10 and 12% in LAK. We found no measured coupling of a vacancy, or in a film."], "members": [{"note": "Its form relaxes to another structure in HSE06, and ionises.", "r²SCAN": 839.0, "LAK": 859.0, "HSE06": 841.0}, {"r²SCAN": 943.0, "LAK": 948.0, "HSE06": 929.0}, {"r²SCAN": 1339.0, "LAK": 1350.0, "HSE06": 1353.0}, {"r²SCAN": 946.0, "LAK": 952.0, "HSE06": 932.0}, {"r²SCAN": 1308.0, "LAK": 1321.0, "HSE06": 1317.0}, {"r²SCAN": 906.0, "LAK": 907.0, "HSE06": 887.0}, {"note": "Its form relaxes to another structure in HSE06.", "r²SCAN": 1367.0, "LAK": 1373.0, "HSE06": 1392.0}], "agreement": {"all methods": {"on_each_member's_sign": {"agree": 7, "disagree": 0}, "on_each_pair's_order": {"agree": 20, "disagree": 0, "too_close_to_tell": 1}}, "LAK against r²SCAN": {"on_each_member's_sign": {"agree": 7, "disagree": 0}, "on_each_pair's_order": {"agree": 20, "disagree": 0, "too_close_to_tell": 1}, "mean_difference": 8.86, "mean_absolute_difference_as_percent_of_the_mean_size": 0.8, "mean_absolute_difference_in_changes_between_members_as_percent_of_their_mean_size": 2.8}, "HSE06 against r²SCAN": {"on_each_member's_sign": {"agree": 7, "disagree": 0}, "on_each_pair's_order": {"agree": 20, "disagree": 0, "too_close_to_tell": 1}, "mean_difference": 0.429, "mean_absolute_difference_as_percent_of_the_mean_size": 1.3, "mean_absolute_difference_in_changes_between_members_as_percent_of_their_mean_size": 7.5}}}, {"quantity": "the standard deviation of the whole ESR pattern at charge 0 (with one electron trapped on metals), in mT", "methods_and_checks": ["Plane-wave PAW DFT in VASP 6.6.1, with the potentials In_d, Ga_d_GW, Zn, O and H, at 450 eV, in a periodic amorphous cell of about 72 metal atoms, made self-consistent at the one k-point (¼, ¼, ¼). Each run begins with a rough one in PBEsol, which in a charged cell gives a BRMIX warning, as it starts from neutral atoms. Every run is a single point at a structure that r²SCAN relaxed in our DFT code, in a cell that a learned potential had quenched. A defect's structure is a minimum from a search about one site. It needn't be the lowest there, nor its charge the stable one. The cell has one defect for about 100 O, and a uniform background cancels any charge. Its O are matched to the perfect film's by the least movement, which also names any vacant site, and a distance from the defect is from the nearest of that site and its H. r²SCAN and LAK are meta-GGAs, and HSE06 is a screened hybrid. A hyperfine coupling, as ESR or ENDOR sees it, is between the cell's one unpaired electron and a nucleus, with the atoms at rest, scalar relativity and no spin–orbit coupling. It has an isotropic (Fermi contact) part and a dipolar one, and its principal values include both. The core's polarisation is included for O, and left out for the metals. The nuclear g-factors are 5.586 for ¹H, −0.758 for ¹⁷O, 1.231 for ¹¹⁵In, 1.344 for ⁶⁹Ga and 0.350 for ⁶⁷Zn, from PySCF's table. An atom's spin is that within its own sphere, so the atoms' spins add up to less than one, and H's small sphere holds only about 37% of a neutral H atom's. The spread is the share of the atoms over which the spin lies, by the participation ratio of their spins' sizes. The pattern's standard deviation is that in field of all the ESR lines together, resolved splittings included, from the couplings of all the cell's In, Ga and H, taken as those isotopes, over all directions, at a g of 2 and in a much greater field. It isn't one line's width, and where one nucleus gives most of it, ESR may see separate lines. In, Ga and Zn count as bonded to O within 2.65, 2.35 and 2.5 Å, and to H within 2.45, 2.2 and 2.25, and H to O within 1.3. Such a form is almost never the stable one, and many sites have none. Of about 2,100, 99% lay over the mean of the two neighbouring charges in HSE06, and a neutral H atom by 1.7 to 3.2 eV. In eight small radicals in r²SCAN, each element's largest principal values were on average within 3% of those of PySCF with all electrons. In another, whose spin lies in a p orbital of O, r²SCAN's isotropic part there was 50% too large, and HSE06's 4%. At a Zn with spin in its d shell, the core's term that is left out can exceed the isotropic coupling. In six defects' cells in r²SCAN, four k-points moved the largest isotropic coupling by at most 3%, though in three the gap closed, so a larger cell, which wasn't tried, might not hold the electron so. LAK's and HSE06's values are at r²SCAN's structure, and would differ at their own. No second code has repeated a film. Against the largest principal values at ten nuclei, of interstitial Zn in ZnSe, H in CaF₂, muonium in MgO and the radicals ZnH, GaO and InO, HSE06's median miss was 5%, with eight within 30%, which passes our bars of 15% and three quarters. r²SCAN's was 5%, and LAK's 6%. But the only Ga and In among them, in GaO and InO, were 46 and 68% too small in HSE06, 30 and 44% in r²SCAN, and 10 and 12% in LAK. We found no measured coupling of a vacancy, or in a film."], "members": [{"member": "cell 4, site 93", "r²SCAN": 130.1, "LAK": 134.7, "HSE06": 132.9}, {"member": "cell 5, site 116", "note": "Its form is shallow in r²SCAN, and may ionise in a larger cell."}, {"member": "cell 5, site 136"}, {"member": "cell 8, site 83", "r²SCAN": 112.4, "LAK": 116.2, "HSE06": 116.2}]}, {"quantity": "⁶⁹Ga's isotropic coupling at the metal with the most spin at charge 0 (with one electron trapped on metals), in MHz", "methods_and_checks": ["Plane-wave PAW DFT in VASP 6.6.1, with the potentials In_d, Ga_d_GW, Zn, O and H, at 450 eV, in a periodic amorphous cell of about 72 metal atoms, made self-consistent at the one k-point (¼, ¼, ¼). Each run begins with a rough one in PBEsol, which in a charged cell gives a BRMIX warning, as it starts from neutral atoms. Every run is a single point at a structure that r²SCAN relaxed in our DFT code, in a cell that a learned potential had quenched. A defect's structure is a minimum from a search about one site. It needn't be the lowest there, nor its charge the stable one. The cell has one defect for about 100 O, and a uniform background cancels any charge. Its O are matched to the perfect film's by the least movement, which also names any vacant site, and a distance from the defect is from the nearest of that site and its H. r²SCAN and LAK are meta-GGAs, and HSE06 is a screened hybrid. A hyperfine coupling, as ESR or ENDOR sees it, is between the cell's one unpaired electron and a nucleus, with the atoms at rest, scalar relativity and no spin–orbit coupling. It has an isotropic (Fermi contact) part and a dipolar one, and its principal values include both. The core's polarisation is included for O, and left out for the metals. The nuclear g-factors are 5.586 for ¹H, −0.758 for ¹⁷O, 1.231 for ¹¹⁵In, 1.344 for ⁶⁹Ga and 0.350 for ⁶⁷Zn, from PySCF's table. An atom's spin is that within its own sphere, so the atoms' spins add up to less than one, and H's small sphere holds only about 37% of a neutral H atom's. The spread is the share of the atoms over which the spin lies, by the participation ratio of their spins' sizes. The pattern's standard deviation is that in field of all the ESR lines together, resolved splittings included, from the couplings of all the cell's In, Ga and H, taken as those isotopes, over all directions, at a g of 2 and in a much greater field. It isn't one line's width, and where one nucleus gives most of it, ESR may see separate lines. In, Ga and Zn count as bonded to O within 2.65, 2.35 and 2.5 Å, and to H within 2.45, 2.2 and 2.25, and H to O within 1.3. Such a form is almost never the stable one, and many sites have none. Of about 2,100, 99% lay over the mean of the two neighbouring charges in HSE06, and a neutral H atom by 1.7 to 3.2 eV. In eight small radicals in r²SCAN, each element's largest principal values were on average within 3% of those of PySCF with all electrons. In another, whose spin lies in a p orbital of O, r²SCAN's isotropic part there was 50% too large, and HSE06's 4%. At a Zn with spin in its d shell, the core's term that is left out can exceed the isotropic coupling. In six defects' cells in r²SCAN, four k-points moved the largest isotropic coupling by at most 3%, though in three the gap closed, so a larger cell, which wasn't tried, might not hold the electron so. LAK's and HSE06's values are at r²SCAN's structure, and would differ at their own. No second code has repeated a film. Against the largest principal values at ten nuclei, of interstitial Zn in ZnSe, H in CaF₂, muonium in MgO and the radicals ZnH, GaO and InO, HSE06's median miss was 5%, with eight within 30%, which passes our bars of 15% and three quarters. r²SCAN's was 5%, and LAK's 6%. But the only Ga and In among them, in GaO and InO, were 46 and 68% too small in HSE06, 30 and 44% in r²SCAN, and 10 and 12% in LAK. We found no measured coupling of a vacancy, or in a film."], "members": [{"member": "cell 4, site 93, Ga 10 (3 O)", "r²SCAN": 3252.0, "LAK": 3368.0, "HSE06": 3325.0}, {"note": "Its form is shallow in r²SCAN, and may ionise in a larger cell."}, {"member": "cell 8, site 83, Ga 4 (3 O)", "r²SCAN": 2812.0, "LAK": 2905.0, "HSE06": 2907.0}]}, {"quantity": "¹H's isotropic coupling at a hydroxyl's H at charge 0 (with one electron trapped on metals), in MHz", "methods_and_checks": ["Plane-wave PAW DFT in VASP 6.6.1, with the potentials In_d, Ga_d_GW, Zn, O and H, at 450 eV, in a periodic amorphous cell of about 72 metal atoms, made self-consistent at the one k-point (¼, ¼, ¼). Each run begins with a rough one in PBEsol, which in a charged cell gives a BRMIX warning, as it starts from neutral atoms. Every run is a single point at a structure that r²SCAN relaxed in our DFT code, in a cell that a learned potential had quenched. A defect's structure is a minimum from a search about one site. It needn't be the lowest there, nor its charge the stable one. The cell has one defect for about 100 O, and a uniform background cancels any charge. Its O are matched to the perfect film's by the least movement, which also names any vacant site, and a distance from the defect is from the nearest of that site and its H. r²SCAN and LAK are meta-GGAs, and HSE06 is a screened hybrid. A hyperfine coupling, as ESR or ENDOR sees it, is between the cell's one unpaired electron and a nucleus, with the atoms at rest, scalar relativity and no spin–orbit coupling. It has an isotropic (Fermi contact) part and a dipolar one, and its principal values include both. The core's polarisation is included for O, and left out for the metals. The nuclear g-factors are 5.586 for ¹H, −0.758 for ¹⁷O, 1.231 for ¹¹⁵In, 1.344 for ⁶⁹Ga and 0.350 for ⁶⁷Zn, from PySCF's table. An atom's spin is that within its own sphere, so the atoms' spins add up to less than one, and H's small sphere holds only about 37% of a neutral H atom's. The spread is the share of the atoms over which the spin lies, by the participation ratio of their spins' sizes. The pattern's standard deviation is that in field of all the ESR lines together, resolved splittings included, from the couplings of all the cell's In, Ga and H, taken as those isotopes, over all directions, at a g of 2 and in a much greater field. It isn't one line's width, and where one nucleus gives most of it, ESR may see separate lines. In, Ga and Zn count as bonded to O within 2.65, 2.35 and 2.5 Å, and to H within 2.45, 2.2 and 2.25, and H to O within 1.3. Such a form is almost never the stable one, and many sites have none. Of about 2,100, 99% lay over the mean of the two neighbouring charges in HSE06, and a neutral H atom by 1.7 to 3.2 eV. In eight small radicals in r²SCAN, each element's largest principal values were on average within 3% of those of PySCF with all electrons. In another, whose spin lies in a p orbital of O, r²SCAN's isotropic part there was 50% too large, and HSE06's 4%. At a Zn with spin in its d shell, the core's term that is left out can exceed the isotropic coupling. In six defects' cells in r²SCAN, four k-points moved the largest isotropic coupling by at most 3%, though in three the gap closed, so a larger cell, which wasn't tried, might not hold the electron so. LAK's and HSE06's values are at r²SCAN's structure, and would differ at their own. No second code has repeated a film. Against the largest principal values at ten nuclei, of interstitial Zn in ZnSe, H in CaF₂, muonium in MgO and the radicals ZnH, GaO and InO, HSE06's median miss was 5%, with eight within 30%, which passes our bars of 15% and three quarters. r²SCAN's was 5%, and LAK's 6%. But the only Ga and In among them, in GaO and InO, were 46 and 68% too small in HSE06, 30 and 44% in r²SCAN, and 10 and 12% in LAK. We found no measured coupling of a vacancy, or in a film."], "members": [{"r²SCAN": -19.0, "LAK": -26.0, "HSE06": -21.0}, {"note": "Its form is shallow in r²SCAN, and may ionise in a larger cell.", "r²SCAN": -1.0, "LAK": -8.0, "HSE06": -6.0}, {"r²SCAN": -5.0, "HSE06": -11.0}]}]}